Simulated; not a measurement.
{"formula": "V3CoIr6", "space_group": "P2_1/m", "property": "orbital make-up of the electronic states", "method": {"name": "r²SCAN, with Löwdin's projections of the states", "program": "our DFT code", "known_error": "In our tests on 61 crystals, our DFT code and VASP agreed within 0.05 eV on a centre and 1 point on a share nine times in ten, but another choice of orbitals often changes a share by 10 to 60% of itself, and typically moves a centre by 0.1 eV, or by 0.3 for an early metal's d and 0.7 for a metal's p."}, "notes": ["Our DFT code projects the states on free atoms' orbitals, made orthogonal by Löwdin's method, and our own script averages over energy, so counts and shares are approximate.", "A shell's centre is the mean energy of the middle 80% of its filled states, over all its element's atoms, and its marks are the means around their 10% and 90% points. Its count includes its share of the bonds, so a formally empty shell has one too.", "Energies are from the Fermi level, and states are counted down to −12 eV, or −17 for V 3d. A shell may have gaps between its marks, so its centre is a mean and needn't be a level. Weight in a distant band can pull a mark far out, and the centre too.", "Densities of states are of both spins, and are converged to about 5%, except beside narrow peaks and in dips. Those at the Fermi level are averaged over about 0.1 eV, so beside a steep edge they take in its tail.", "The rest of the states lies in shells that aren't named, such as most elements' outer s, or in no orbital, as between the atoms. Most metals' empty p shells aren't projected on, so their neighbours' counts and shares take in part of that weight.", "These states are calculated without spin–orbit coupling, which would split Ir 5d.", "The remaining notes are on the crystal's structure and ground state.", "r²SCAN puts the magnetic metals Cr, Fe and Co too low in energy beside many of their compounds, so one that has been made can seem unstable, most of all where that element is among its competing phases.", "r²SCAN can give a metal moments that are too large, or that the real one lacks, and can choose the wrong order."], "structure": {"cell": {"a": 7.173, "b": 4.284, "c": 9.37, "beta": 110.02}, "sites": [["V", "2e", 0.0898, 0.25, 0.2335], ["V", "2e", 0.298, 0.25, 0.0276], ["V", "2e", 0.6877, 0.25, 0.6273], ["Co", "2e", 0.9053, 0.25, 0.4351], ["Ir", "2e", 0.088, 0.25, 0.7235], ["Ir", "2e", 0.2863, 0.25, 0.5273], ["Ir", "2e", 0.4986, 0.25, 0.3303], ["Ir", "2e", 0.4989, 0.25, 0.8341], ["Ir", "2e", 0.7026, 0.25, 0.1348], ["Ir", "2e", 0.8921, 0.25, 0.9288]], "relaxed_in": "r²SCAN", "starting_structure": "a calculated one from the Alexandria database"}, "values": {"filled_shells": {"V 3d": {"electrons_per_atom": 3.9, "centre_eV": -2.35, "lower_mark_eV": -5.6, "upper_mark_eV": -0.5}, "Co 3d": {"electrons_per_atom": 7.7, "centre_eV": -2.64, "lower_mark_eV": -5.0, "upper_mark_eV": -0.7}, "Ir 5d": {"electrons_per_atom": 7.9, "centre_eV": -3.74, "lower_mark_eV": -6.2, "upper_mark_eV": -1.1}}, "states_at_the_fermi_level_per_eV_per_atom": 0.57, "mean_states_per_eV_per_atom_in_ranges_from_the_fermi_level": {"−1.5 to 0 eV": 0.97, "−0.3 to 0 eV": 0.61, "0 to 0.3 eV": 0.6, "0 to 1.5 eV": 0.98}, "shares_at_the_fermi_level_percent": {"Ir 5d": 39, "V 3d": 35, "Co 3d": 14, "the rest": 12}, "states_at_the_fermi_level_per_eV_per_atom_of_its_element": {"V 3d": 0.67, "Co 3d": 0.82, "Ir 5d": 0.37}}, "ground_state": {"method": "r²SCAN", "program": "our DFT code", "energy_above_hull_meV_per_atom": 58, "magnetic_order": "ferrimagnetic"}, "notes_on_the_results": {"notes": ["Within 1.5 eV of the Fermi level the density of states, per eV and atom and averaged over about 0.1 eV, is highest (1.33) at +1.10 eV. Within 1.5 eV of the Fermi level it is lowest (0.57) at −0.05 eV."]}, "run_times": {"this_property": ["Our DFT code, r²SCAN single point with density of states (20 atoms, 192 k-points, 1,200-point k-mesh for the density of states, spin-polarised): 7.4 min on 16 vCPUs (Intel Xeon)."]}}